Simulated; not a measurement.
{"formula": "ZrAu4Al3", "space_group": "R-3m", "property": "relaxed structure and formation energy", "method": {"name": "r²SCAN", "program": "our DFT code", "known_error": "On alloys and other crystals with few anions or none in our tests, it missed measured formation enthalpies by 0.05 eV per atom and volumes by 1.5% on average. Its competing phases and elements may have used any of our builds. Put on one zero, their energies agreed within 0.13 meV per atom in nine of ten, but about one magnetic run in fifty ended in another state."}, "notes": ["A learned potential took the relaxation's first steps, and DFT finished it. No distortion of lower symmetry was looked for, except any that an order of spins or orbitals brings, so the crystal may be unstable against one.", "The values with spin–orbit coupling rest on a further run, with no atom moved. All the others leave it out. In our tests on six compounds, our DFT code and VASP differed by 0.01 eV per atom on average in the coupling's effect on the formation energy.", "The hull is built from a list of measured and predicted phases of these elements, in the same method. Most of those were relaxed by a learned potential and then loosely by DFT, which in a few left the potential's cell as it was.", "In our tests the cohesive energies of 22 transition metals missed by 0.4 eV per atom on average, and a compound carries its elements' errors in proportion.", "The states at the Fermi level are averaged over about 0.1 eV.", "A label such as Au1 counts that element's sites, in the structure's order.", "The formation energy is relative to ω-Zr (lower in r²SCAN than its usual form), fcc Au and fcc Al.", "Our list of phases has no other structure of this formula, so none was compared."], "structure": {"cell": {"a": 4.4, "c": 24.586}, "sites": [["Zr", "3a", 0, 0, 0], ["Au", "6c", 0, 0, 0.13], ["Au", "6c", 0, 0, 0.3912], ["Al", "3b", 0, 0, 0.5], ["Al", "6c", 0, 0, 0.2527]], "relaxed_in": "r²SCAN", "before_relaxation": {"source": "a calculated one from the Alexandria database", "space_group": "R-3m", "cell": {"a": 4.448, "c": 24.68}, "sites": [["Zr", "3a", 0, 0, 0], ["Au", "6c", 0, 0, 0.1301], ["Au", "6c", 0, 0, 0.3908], ["Al", "3b", 0, 0, 0.5], ["Al", "6c", 0, 0, 0.2565]]}}, "values": {"formation_energy_eV_per_atom": -0.46, "energy_above_hull_meV_per_atom": 71, "cohesive_energy_eV_per_atom": 4.23, "band_gap_eV": 0.0, "states_at_fermi_level_per_eV_per_atom": 0.31, "unenhanced_sommerfeld_coefficient_mJ_per_K2_per_mol_of_atoms": 0.72, "density_g_per_cm3": 11.6, "volume_Å3_per_atom": 17.17, "magnetic_order": "none", "formation_energy_with_spin_orbit_eV_per_atom": -0.488, "band_gap_with_spin_orbit_eV": 0.0, "states_at_fermi_level_with_spin_orbit_per_eV_per_atom": 0.31, "dimensions_of_bonding": 3, "is_polar": false, "nearest_neighbours_Å": {"Au–Al": 2.6, "Zr–Au": 2.91}, "neighbours": {"Zr": "8 Au (6 at 2.91 and 2 at 3.20 Å) and 6 Al at 3.22 Å", "Au1": "7 Al (3 at 2.70, 3 at 2.82 and 1 at 3.02 Å), 6 Au (3 at 3.10 and 3 at 3.12 Å) and 1 Zr at 3.20 Å", "Au2": "4 Al (3 at 2.60 and 1 at 2.68 Å), 3 Zr at 2.91 Å and 3 Au at 3.10 Å", "Al1": "8 Au (2 at 2.68 and 6 at 2.70 Å) [cube]", "Al2": "7 Au (3 at 2.60, 3 at 2.82 and 1 at 3.02 Å) and 3 Zr at 3.22 Å"}, "shortest_distances_of_other_pairs_Å": {"Al–Al": 3.31}, "lowest_mixture_of_other_formulas": [{"formula": "AuAl2", "space_group": "Fm-3m", "share_of_atoms": 0.443, "formation_energy_eV_per_atom": -0.483, "structure_is_from": "the Materials Project"}, {"formula": "Zr6Au16Al7", "space_group": "Fm-3m", "share_of_atoms": 0.33, "formation_energy_eV_per_atom": -0.586, "structure_is_by_analogy": true}, {"formula": "ZrAu3", "space_group": "Pmmn", "share_of_atoms": 0.227, "formation_energy_eV_per_atom": -0.548, "structure_is_from": "the Materials Project"}], "energy_above_that_mixture_meV_per_atom": 71}, "notes_on_the_results": {"notes": ["No lower state came from starting with parallel or opposed spins."]}, "run_times": {"relaxation_and_ground_state": ["The learned potential PET-MAD, first guess at the structure, which DFT may not use (8 atoms): 11 s on 4 vCPUs (AMD EPYC).", "Our DFT code, r²SCAN single point, 7 runs: from 13 s (8 atoms, 81 k-points, spin-polarised) to 29 s (16 atoms, 128 k-points, spin-polarised, light settings) on 4 vCPUs (Intel Xeon), summing to 2.1 min.", "Our DFT code, r²SCAN single point, 2 runs (16 atoms, 128 k-points, spin-polarised, light settings): 15 to 17 s each on 16 vCPUs (Intel Xeon).", "Our DFT code, r²SCAN relaxation (8 atoms, 338 k-points, 6 steps): 10 s on 16 vCPUs (Intel Xeon).", "Our DFT code, r²SCAN single point with band energies (8 atoms, 392 k-points, bands at 180 k-points): 13 s on 16 vCPUs (Intel Xeon).", "Our DFT code, r²SCAN single point with density of states (8 atoms, 196 k-points, 1,568-point k-mesh for the density of states): 19 s on 4 vCPUs (Intel Xeon).", "Our DFT code, r²SCAN+SOC single point with density of states (8 atoms, 196 k-points, 1,568-point k-mesh for the density of states): 25 s on 16 vCPUs (Intel Xeon).", "Together these used 32 vCPU-minutes."]}}